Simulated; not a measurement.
{"formula": "LuSc(BO3)2", "space_group": "R-3", "property": "refractive index and optical absorption", "method": {"name": "r²SCAN by independent particles, moved to HSE06's gap, without excitons, local fields, phonons or spin–orbit coupling", "program": "dft", "known_error": "In our tests on 54 crystals with direct gaps over 1.2 eV, it missed the refractive index measured below the gap by 3% on average, while Abbe numbers were about a quarter too high, and absorption near the edge was often only half the measured."}, "notes": ["r²SCAN puts lutetium's filled 4f level too high, so it may form the valence top here or mix into it, where a real crystal's doesn't.", "The onsets share the error of HSE06's gap. In our tests on 19 crystals other than halides to which it gave over 6 eV, HSE06 missed the measured gap, mostly an edge of absorption, by 0.65 eV on average, and was usually too narrow.", "Coordinates of k are in the reciprocal axes of the conventional cell.", "The remaining notes are on the crystal's structure and ground state.", "The gap in r²SCAN is typically 20 to 30% too narrow, by our tests."], "structure": {"cell": {"a": 4.838, "c": 15.722}, "sites": [["Lu", "3a", 0, 0, 0], ["Sc", "3b", 0, 0, 0.5], ["B", "6c", 0, 0, 0.2465], ["O", "18f", 0.0131, 0.291, 0.2475]], "relaxed_in": "r²SCAN", "starting_structure": "a calculated one from the Materials Project"}, "values": {"refractive_index_at_long_wavelengths": 1.79, "electronic_permittivity": 3.21, "refractive_index_at_589_nm": 1.81, "refractive_index_at_589_nm_by_polarisation": {"across c": 1.83, "along c": 1.77}, "birefringence_at_long_wavelengths": 0.057, "birefringence_at_589_nm": 0.059, "abbe_number": 60, "onset_of_direct_absorption_at_1_per_μm_eV": 6.67, "onset_above_band_gap_eV": 0.08, "onset_of_direct_absorption_at_10_per_μm_eV": 7.07, "direct_absorption_at_589_nm_per_μm": 0, "efficiency_of_an_ideal_solar_cell_0.5_μm_thick_by_direct_absorption_percent": 0.0}, "ground_state": {"method": "r²SCAN", "program": "dft", "energy_above_hull_meV_per_atom": 4, "magnetic_order": "none"}, "notes_on_the_results": {"notes": ["Every transition is moved up by 1.56 eV, which makes the least direct gap 6.59 eV, as in HSE06. That is also its band gap.", "The transition across r²SCAN's least direct gap, at the zone-boundary point k = (0, 0.5, 1), is weak: its Kane energy 2|p|²/m is 0.17 eV, as a mean over polarisations (0.04 across c and 0.42 along c). The first transition at that point whose mean Kane energy is 1 eV or more lies 1.94 eV higher.", "Some polarisation reaches 1 per μm at 6.60 eV, and at 6.88 eV all of them do, a spread of 0.28 eV. By axis, it is first reached at 6.88 eV across c and 6.60 eV along c.", "Up to 14 eV, the mean ε₂, smoothed by 0.1 eV, has peaks of 4.4 at 10.1 eV and 3.6 at 13.4 eV."]}, "run_times": {"this_property": ["HSE06 single point (10 atoms, 4×4×4 k-mesh): 10 s on 16 vCPUs (Intel Xeon).", "r²SCAN single point with independent-particle optics (10 atoms, 196 k-points, 75 bands, k·p interpolation between the k-points): 43 s on 4 vCPUs (Intel Xeon).", "r²SCAN single point with independent-particle optics (10 atoms, 196 k-points, 1 k-point for the optics, 28 empty bands): 16 s on 4 vCPUs (Intel Xeon).", "Together these used 6.6 vCPU-minutes."]}}